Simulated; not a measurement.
{"formula": "Cu2HfTe2Se", "space_group": "C2/m", "property": "point defect", "of": {"defect": "Te vacancy", "site": ["Te", "4i", 0.419, 0, 0.6294]}, "method": {"name": "r²SCAN supercell at one k-point, searched from several starting structures in PBEsol, corrected for its size, and set against HSE06's band edges", "program": "VASP 6.6.1, with our DFT code for the band edges and the permittivity, and pydefect 0.10.1 for the correction", "known_error": "Seven anion vacancies' levels were 0.6 eV from measured ones on average; formation energies were 0.5 eV off for Schottky and Frenkel pairs, nearly all in halides, and a like calculation of neutral oxygen vacancies was 0.8 eV off."}, "notes": ["The remaining notes are on the crystal's structure and ground state.", "r²SCAN puts Cu's and Ag's filled d levels too high, so such a compound's gap is typically 0.6 to 1.1 eV too narrow, and can close."], "caution": "Some of these results are doubtful; see the notes after them.", "values": {"host_band_gap_eV": 0.89, "stable_charges": [2, 0], "transition_levels": [{"charges": "+2/0", "above_valence_band_eV": 0.15, "below_conduction_band_eV": 0.74}], "formation_energy_with_fermi_level_at_valence_band_top_eV": {"+2": 2.44, "+1": 2.77, "0": 2.75, "-1": 3.95}, "formation_energy_with_fermi_level_in_mid_gap_eV": 2.75, "growth_for_these_energies": {"favours_the_defect": "most", "chemical_potentials_from_elements_at_0_K_eV": {"Te": -0.22}, "in_equilibrium_with": ["the phases into which the crystal would decompose, in its place", "elemental Cu", "solid Cu₇Te₄ from OQMD"]}, "capture_of_a_carrier": {"charge_before": 2, "captures": "electron", "zero_phonon_line_eV": 0.56, "relaxation_energy_eV": 0.26, "mean_phonon_energy_meV": 12, "huang_rhys_factor": 21.1, "classical_barrier_to_nonradiative_capture_eV": 0.09, "emission_peak_if_radiative_eV": 0.3, "emission_width_at_300_K_eV": 0.27}}, "structure": {"cell": {"a": 19.885, "b": 4.021, "c": 7.238, "beta": 98.39}, "sites": [["Cu", "4i", 0.0451, 0, 0.1569], ["Cu", "4i", 0.287, 0, 0.5761], ["Hf", "4i", 0.3579, 0, 0.9488], ["Te", "4i", 0.2498, 0, 0.2166], ["Te", "4i", 0.419, 0, 0.6294], ["Se", "4i", 0.083, 0, 0.854]], "relaxed_in": "r²SCAN", "starting_structure": "a calculated one from the Open Quantum Materials Database"}, "ground_state": {"method": "r²SCAN", "program": "our DFT code", "energy_above_hull_meV_per_atom": 14, "magnetic_order": "none"}, "notes_on_the_results": {"notes": ["Charges from +2 to −2 were calculated, in a supercell of 48 atoms whose images lie 10.8 Å apart. There, at one mean-value k-point, away from Γ, VASP relaxed 13 defect structures with PBEsol, and then, with r²SCAN, the best at each charge that the defect held. A relaxation stops, often at its first step in the second functional, once it is predicted to gain under 4 meV more in the first or 8 meV in the second, and that gain is counted. One that runs out of steps may have up to 50 meV left. The size correction (after Kumagai and Oba) uses a static permittivity of 11 to 20 by axis. Of two sites it is on the one that is lowest at a charge of +2, by 0.72 eV in PBEsol. Its other charges were started only there, and on another site its levels may differ.", "Aligned by the mean electrostatic potential, HSE06's valence-band top lies 0.31 eV below r²SCAN's, and its conduction-band bottom 0.09 eV above r²SCAN's, whose gap is 0.49 eV with the supercell's settings. These values leave out spin–orbit coupling, which narrows the ground state's gap by 0.09 eV. Unless it is said below, a deep level stays put while those edges move, so its depth changes by that edge's shift.", "The level (+2/0) takes more than one electron at once (negative U), and there the charge +1 lies 0.18 eV higher. No negative state was found to be stable in the gap (though the crossing (0/−1) lies only 0.31 eV inside the conduction band).", "At a charge of +2, its 3 nearest Cu (at first 2.58 Å away) move about 0.5 Å outwards, and its nearest Hf (at first 2.76 Å away) moves about 0.45 Å outwards. At a charge of 0, one Cu atom nearby moves 1.2 Å towards the site, and then has 2 Cu at 2.49 to 2.70 Å, 1 Se at 2.62 Å, 2 Hf at 2.63 to 3.18 Å and 1 Te at 2.68 Å, while one other Cu atom moves 1.2 Å towards the site.", "These energies put the crystal 14 meV per atom above its competing phases of other formulas, which is within the functional's error, so it is taken as level with them, which narrows the chemical potentials' range or fixes them.", "At a charge of +2 the defect can capture an electron from the conduction-band bottom, which frees 0.56 eV. The atoms then move, by 4.9 amu^½ Å in mass-weighted distance, and give 0.26 eV to phonons, so the emission peaks at 0.30 eV. By the forces that set off that motion, the phonons' mean energy is 12 meV, and so the Huang–Rhys factor is 21. That makes the band 0.13 eV wide at half its height in the cold, and 0.27 eV at 300 K. The two states' parabolas cross 0.09 eV up, which is the classical barrier to capture without light. Any error in HSE06's gap passes into these energies. This capture is at the level (+2/+1), 0.33 eV above the valence-band top and 0.56 eV below the conduction-band bottom. That isn't among the levels above, since the state at a charge of +1 misses being stable by 0.18 eV where it comes nearest. In that state, with one unpaired electron and 69% of the atoms' spin on one Hf, its 3 nearest Cu (at first 2.58 Å away) move by 0.1 to 0.5 Å outwards, and its nearest Hf (at first 2.76 Å away) moves about 0.25 Å outwards. Stiff modes rule the phonons' mean energy, so the Huang–Rhys factor is a lower bound. In our tests in GaN, this method's emission peaks were 0.15 to 0.9 eV too low.", "That near the valence-band top, and at so high a charge, (+2/0) may not lie in the gap at all, given the error of the correction for the cell's size.", "With the Fermi level at the valence-band top, the formation energy is 5.64 eV at a charge of −2. By these runs that charge is never stable, and in a larger cell the defect may not keep it.", "At a charge of −1, where it isn't stable, the last carriers may be the band's own, which only so small a cell holds near the defect. The level (+2/0) lies inside r²SCAN's own valence band, and would leave the gap if it moved with that edge to HSE06's. Only the nearest neighbours are listed, so longer bonds may be left out."]}, "run_times": {"this_property": ["Our DFT code, r²SCAN single point (12 atoms, 36 k-points): 14 s on 4 vCPUs (AMD EPYC).", "Our DFT code, HSE06 single point with band energies (12 atoms, 64 k-points, bands at 4 k-points): 6.8 min on 16 vCPUs (AMD EPYC).", "Our DFT code, HSE06 single point (12 atoms, 64 k-points): 3.2 min on 16 vCPUs (AMD EPYC).", "Our DFT code, r²SCAN single point with band energies (12 atoms, 80 k-points, bands at 4 k-points): 19 s on 4 vCPUs (AMD EPYC).", "Our DFT code, r²SCAN DFPT Γ-point phonons, permittivity and Born charges with their ground state (12 atoms, 135 k-points, 375-point k-mesh for the density and further k-points of its own for the field's response): 5.8 min on 16 vCPUs (AMD EPYC).", "pydefect, finite-size charge corrections, 22 runs: 2 to 3 s each on 4 vCPUs (AMD EPYC), summing to 52 s.", "Its runs, timed or not, include those on the perfect crystal, and any on an element, but not those behind its hull of competing phases."]}}